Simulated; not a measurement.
{"formula": "Ti4InAsN2", "space_group": "P-6m2", "property": "relaxed structure and formation energy", "method": {"name": "r²SCAN", "program": "dft", "known_error": "On compounds other than oxides and halides in our tests, it missed measured formation enthalpies by 0.06 eV per atom and volumes by 1.6% on average. Its competing phases and elements may have used any of our builds. Put on one zero, their energies agreed within 0.13 meV per atom in nine of ten, but about one magnetic run in fifty ended in another state."}, "notes": ["A learned potential took the relaxation's first steps, and DFT finished it. No distortion of lower symmetry was looked for, except any that an order of spins or orbitals brings, so the crystal may be unstable against one.", "The hull is built from a list of measured and predicted phases of these elements, in the same method. Most of those were relaxed by a learned potential and then loosely by DFT, which in a few left the potential's cell as it was.", "In our tests the cohesive energies of 22 transition metals missed by 0.4 eV per atom on average, and a compound carries its elements' errors in proportion.", "The states at the Fermi level are averaged over about 0.1 eV.", "A label such as Ti1 counts that element's sites, in the structure's order.", "Our list of phases has no other structure of this formula, so none was compared."], "values": {"formation_energy_eV_per_atom": -1.317, "energy_above_hull_meV_per_atom": 48, "cohesive_energy_eV_per_atom": 5.51, "band_gap_eV": 0.0, "states_at_fermi_level_per_eV_per_atom": 0.47, "unenhanced_sommerfeld_coefficient_mJ_per_K2_per_mol_of_atoms": 1.1, "density_g_per_cm3": 6.24, "volume_Å3_per_atom": 13.62, "magnetic_order": "none", "dimensions_of_bonding": 3, "is_polar": false, "nearest_neighbours_Å": {"Ti–N": 2.09, "Ti–As": 2.58, "Ti–In": 2.99}, "neighbours": {"Ti1": "3 N at 2.13 Å, 3 As at 2.58 Å and 9 Ti (3 at 2.83 and 6 at 3.14 Å) [TiN₃As₃ octahedron, angles 75 to 95°]", "Ti2": "3 N at 2.09 Å, 9 Ti (3 at 2.83 and 6 at 3.14 Å) and 3 In at 2.99 Å", "In": "6 Ti at 2.99 Å and 6 In at 3.14 Å [anticuboctahedron]", "As": "6 Ti at 2.58 Å", "N": "6 Ti (3 at 2.09 and 3 at 2.13 Å)"}, "lowest_mixture_of_other_formulas": [{"formula": "InTi4N3", "space_group": "P6_3/mmc", "share_of_atoms": 0.5, "formation_energy_eV_per_atom": -1.591, "structure_is_by_analogy": true}, {"formula": "Ti3AsN", "space_group": "Cmcm", "share_of_atoms": 0.312, "formation_energy_eV_per_atom": -1.397, "structure_is_from": "Alexandria"}, {"formula": "TiAs", "space_group": "P6_3/mmc", "share_of_atoms": 0.125, "formation_energy_eV_per_atom": -1.06, "structure_is_from": "the Materials Project"}, {"formula": "In", "share_of_atoms": 0.062}], "energy_above_that_mixture_meV_per_atom": 48}, "structure": {"cell": {"a": 3.139, "c": 12.766}, "sites": [["Ti", "2g", 0, 0, 0.3562], ["Ti", "2h", "1/3", "2/3", 0.1862], ["In", "1a", 0, 0, 0], ["As", "1d", "1/3", "2/3", 0.5], ["N", "2i", "2/3", "1/3", 0.2683]], "relaxed_in": "r²SCAN", "before_relaxation": {"source": "a calculated one from the Open Quantum Materials Database", "space_group": "P-6m2", "cell": {"a": 3.144, "c": 12.802}, "sites": [["Ti", "2g", 0, 0, 0.3549], ["Ti", "2h", "1/3", "2/3", 0.1856], ["In", "1a", 0, 0, 0], ["As", "1d", "1/3", "2/3", 0.5], ["N", "2i", "2/3", "1/3", 0.267]]}}, "notes_on_the_results": {"notes": ["Through its 3 As and 3 N, Ti1 shares a face with 1 Ti, edges with 9 Ti, and corners with 9 Ti (Ti–N/As–Ti 139 to 178°). Through its 3 N, Ti2 shares edges with 3 Ti, and corners with 9 Ti (Ti–N–Ti 97 to 178°). That count leaves out In.", "The formation energy is relative to ω-Ti (lower in r²SCAN than its usual form), tetragonal In, black As (not its usual form) and N₂ molecules.", "No lower state came from starting with parallel or opposed spins."]}, "run_times": {"relaxation_and_ground_state": ["The learned potential PET-MAD, first guess at the structure, which DFT may not use (8 atoms): 14 s on 4 vCPUs (Intel Xeon).", "r²SCAN single point, 10 runs (8 atoms): from 8 s (363 k-points, light settings) to 17 s (363 k-points, spin-polarised, light settings) on 4 vCPUs (AMD EPYC), summing to 2.2 min.", "r²SCAN single point, 2 runs (16 atoms, 216 k-points, spin-polarised, light settings): 12 to 13 s each on 16 vCPUs (AMD EPYC).", "r²SCAN relaxation (8 atoms, 432 k-points, 6 steps): 17 s on 4 vCPUs (AMD EPYC).", "r²SCAN relaxation (8 atoms, 1,024 k-points, 4 steps): 12 s on 16 vCPUs (AMD EPYC).", "r²SCAN single point with band energies (8 atoms, 441 k-points, bands at 204 k-points): 29 s on 4 vCPUs (AMD EPYC).", "Together these used 23 vCPU-minutes."]}}